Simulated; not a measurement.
{"formula": "Zr2CuN", "space_group": "Cmcm", "property": "orbital make-up of the electronic states", "method": {"name": "r²SCAN, with Löwdin's projections of the states", "program": "our DFT code", "known_error": "In our tests on 61 crystals, our DFT code and VASP agreed within 0.05 eV on a centre and 1 point on a share nine times in ten, but another choice of orbitals often changes a share by 10 to 60% of itself, and typically moves a centre by 0.1 eV, or by 0.3 for an early metal's d and 0.7 for a metal's p."}, "notes": ["Our DFT code projects the states on free atoms' orbitals, made orthogonal by Löwdin's method, and our own script averages over energy, so counts and shares are approximate.", "A shell's centre is the mean energy of the middle 80% of its filled states, over all its element's atoms, and its marks are the means around their 10% and 90% points. Its count includes its share of the bonds, so a formally empty shell has one too.", "What a shell has below the lowest energy that is counted, as in the 2s bands of N, O and F, is left out, so its count can be short.", "Energies are from the Fermi level, and states are counted down to −12 eV. A shell may have gaps between its marks, so its centre is a mean and needn't be a level. Weight in a distant band can pull a mark far out, and the centre too.", "Densities of states are of both spins, and are converged to about 5%, except beside narrow peaks and in dips. Those at the Fermi level are averaged over about 0.1 eV, so beside a steep edge they take in its tail.", "The rest of the states lies in shells that aren't named, such as most elements' outer s, or in no orbital, as between the atoms. Most metals' empty p shells aren't projected on, so their neighbours' counts and shares take in part of that weight."], "structure": {"cell": {"a": 3.247, "b": 16.5, "c": 4.465}, "sites": [["Zr", "4c", 0, 0.0983, 0.25], ["Zr", "4c", 0, 0.2902, 0.25], ["Cu", "4c", 0, 0.46, 0.25], ["N", "4c", 0, 0.6948, 0.25]], "relaxed_in": "r²SCAN", "starting_structure": "a calculated one from the Alexandria database"}, "values": {"filled_shells": {"Zr 4d": {"electrons_per_atom": 2.8, "centre_eV": -2.64, "lower_mark_eV": -5.7, "upper_mark_eV": -0.4}, "Cu 3d": {"electrons_per_atom": 9.7, "centre_eV": -3.23, "lower_mark_eV": -3.9, "upper_mark_eV": -2.5}, "N 2p": {"electrons_per_atom": 4.1, "centre_eV": -5.14, "lower_mark_eV": -6.3, "upper_mark_eV": -3.6}}, "states_at_the_fermi_level_per_eV_per_atom": 0.34, "mean_states_per_eV_per_atom_in_ranges_from_the_fermi_level": {"−1.5 to 0 eV": 0.57, "−0.3 to 0 eV": 0.38, "0 to 0.3 eV": 0.41, "0 to 1.5 eV": 0.5}, "shares_at_the_fermi_level_percent": {"Zr 4d": 73, "N 2p": 5, "Cu 3d": 5, "the rest": 18}, "states_at_the_fermi_level_per_eV_per_atom_of_its_element": {"Zr 4d": 0.5, "Cu 3d": 0.062, "N 2p": 0.065}}, "ground_state": {"method": "r²SCAN", "program": "our DFT code", "energy_above_hull_meV_per_atom": 36, "magnetic_order": "none"}, "notes_on_the_results": {"notes": ["Within 1.5 eV of the Fermi level the density of states, per eV and atom and averaged over about 0.1 eV, is highest (0.76) at −0.55 eV. It stays above half of that from −1.68 to −0.18 eV, which reaches beyond those 1.5 eV. Within 1.5 eV of the Fermi level it is lowest (0.34) at the Fermi level."]}, "run_times": {"this_property": ["Our DFT code, r²SCAN single point with density of states (8 atoms, 968 k-points, 6,615-point k-mesh for the density of states): 33 s on 16 vCPUs (AMD EPYC)."]}}